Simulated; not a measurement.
{"material": "amorphous Zn₀.₆Ti₀.₄O₁.₄ on 4H-SiC", "family": "amorphous insulators on GaN and silicon carbide", "design": {"channel": "4H-SiC", "host": "Zn", "guest": "Ti", "share": 0.4, "nitrogen": 0}, "what": "one periodic stack of amorphous Zn₀.₆Ti₀.₄O₁.₄ and 4H-SiC(0001), with two interfaces", "formula": "Ti18Zn27C120H24O75Si120", "method": "Quenched from the melt with the learned potential PET-MAD, and partly relaxed in r²SCAN with the channel's inner planes held. The barriers use this stack's line-up, HSE06 edges for the channel, and dielectric-dependent PBE0 edges for the vibrating glass. The channel is two mirrored halves, whose backs are capped with hydrogen and face each other across a gap.", "check_against_measurements": {"summary": "Barriers for holes were compared with 18 photoemission values from three groups, mostly of simple oxides on GaN. A change of insulator within one group's values was 0.63 eV off, against 1.03 eV for predicting no change, but among the metal oxides alone it was hardly better than predicting no change. Barriers for electrons failed the same check (1.6 eV off, no better than no change), and oxynitrides, the interface's own dipole and the other properties are unchecked.", "properties": {"barrier for holes": {"bar": "missed, with an error in a change of 0.63 eV, where 0.5 was allowed and predicting no change gives 1.03", "least_change_taken_as_resolved": "0.65 eV"}}, "failed": {"barrier for electrons": "an error in a change of 1.63 eV, against a bar of 0.50 and 1.60 for predicting no change"}}, "known_limit": "Against 12 measured cases on GaN and SiC, ten of this method's conduction edges were within about 0.8 eV, as often high as low. MgO's was about 3 eV too low, and that of an oxide of Al and Ti 1.5 eV too high. So a change in the barrier for electrons between insulators was no better than predicting none.", "caveats": ["By our own rule, a cell is partly crystallised if its cations' strongest Bragg peak is over half a perfect crystal's. Glassy ones have 0.15 to 0.4 of it, and some lie between.", "The hybrid's gaps of these glasses can miss those of real films by about 2 eV either way. Silica's is 9.9 eV against a measured 8.9 (Afanas'ev and Stesmans, 2000), and MgO's barriers on GaN are 2.3 eV for holes and 0.1 for electrons, against a measured 1.2 and 2.8 (Supardan and colleagues, 2019)."], "quench_ps": 15.0, "partly_crystallised": false, "strongest_bragg_peak_of_the_cations": 0.384, "barriers_ev": {"electrons": -0.124, "holes": 1.789}, "r2scan_gap_at_one_k_point_ev": 1.887, "largest_force_left_ev_angstrom": 0.494, "structure_from_learned_potential": {"lattice_angstrom": [[9.228, 5.328, 0.0], [-9.228, 5.328, 0.0], [0.0, 0.0, 45.404]], "sites_fractional": [["Si", 0.0009, 0.5033, 0.603], ["Si", 0.1715, 0.8398, 0.604], ["Si", 0.0018, 0.0025, 0.6048], ["Si", 0.1674, 0.3386, 0.6045], ["Si", 0.3365, 0.6734, 0.6042], ["Si", 0.3381, 0.1703, 0.6032], ["Si", 0.5016, 0.5059, 0.6037], ["Si", 0.6684, 0.8392, 0.6033], ["Si", 0.5025, 0.0038, 0.6029], ["Si", 0.6702, 0.3384, 0.6031], ["Si", 0.8358, 0.67, 0.6029], ["Si", 0.8371, 0.1716, 0.604], ["C", 0.1688, 0.671, 0.5903], ["C", 0.3363, 0.0036, 0.5891], ["C", 0.1692, 0.1707, 0.5909], ["C", 0.3345, 0.5047, 0.5903], ["C", 0.502, 0.8373, 0.5892], ["C", 0.503, 0.3389, 0.5898], ["C", 0.6688, 0.6718, 0.5899], ["C", 0.8361, 0.0045, 0.5901], ["C", 0.6697, 0.1706, 0.59], ["C", 0.8353, 0.5035, 0.589], ["C", 0.0035, 0.8372, 0.59], ["C", 0.0016, 0.3368, 0.5895], ["Si", 0.1671, 0.6675, 0.5484], ["Si", 0.3336, 0.0003, 0.548], ["Si", 0.1669, 0.1673, 0.5488], ["Si", 0.3333, 0.5007, 0.5485], ["Si", 0.5002, 0.8337, 0.548], ["Si", 0.5004, 0.3343, 0.5482], ["Si", 0.6668, 0.6675, 0.5482], ["Si", 0.8338, 0.0008, 0.5484], ["Si", 0.6672, 0.1672, 0.5482], ["Si", 0.8336, 0.5004, 0.5479], ["Si", 0.0008, 0.8341, 0.5484], ["Si", 0.0002, 0.3337, 0.5482], ["C", 0.1667, 0.5, 0.5344], ["C", 0.3333, 0.8333, 0.5344], ["C", 0.1667, 1.0, 0.5344], ["C", 0.3333, 0.3333, 0.5344], ["C", 0.5, 0.6667, 0.5344], ["C", 0.5, 0.1667, 0.5344], ["C", 0.6667, 0.5, 0.5344], ["C", 0.8333, 0.8333, 0.5344], ["C", 0.6667, 1.0, 0.5344], ["C", 0.8333, 0.3333, 0.5344], ["C", 0.0, 0.6667, 0.5344], ["C", 0.0, 0.1667, 0.5344], ["Si", 0.1667, 0.5, 0.4927], ["Si", 0.3333, 0.8333, 0.4927], ["Si", 0.1667, 1.0, 0.4927], ["Si", 0.3333, 0.3333, 0.4927], ["Si", 0.5, 0.6667, 0.4927], ["Si", 0.5, 0.1667, 0.4927], ["Si", 0.6667, 0.5, 0.4927], ["Si", 0.8333, 0.8333, 0.4927], ["Si", 0.6667, 1.0, 0.4927], ["Si", 0.8333, 0.3333, 0.4927], ["Si", 0.0, 0.6667, 0.4927], ["Si", 0.0, 0.1667, 0.4927], ["C", 0.1667, 0.6667, 0.4788], ["C", 0.3333, 0.0, 0.4788], ["C", 0.1667, 0.1667, 0.4788], ["C", 0.3333, 0.5, 0.4788], ["C", 0.5, 0.8333, 0.4788], ["C", 0.5, 0.3333, 0.4788], ["C", 0.6667, 0.6667, 0.4788], ["C", 0.8333, 0.0, 0.4788], ["C", 0.6667, 0.1667, 0.4788], ["C", 0.8333, 0.5, 0.4788], ["C", 0.0, 0.8333, 0.4788], ["C", 0.0, 0.3333, 0.4788], ["Si", 0.1667, 0.6667, 0.4372], ["Si", 0.3333, 0.0, 0.4372], ["Si", 0.1667, 0.1667, 0.4372], ["Si", 0.3333, 0.5, 0.4372], ["Si", 0.5, 0.8333, 0.4372], ["Si", 0.5, 0.3333, 0.4372], ["Si", 0.6667, 0.6667, 0.4372], ["Si", 0.8333, 0.0, 0.4372], ["Si", 0.6667, 0.1667, 0.4372], ["Si", 0.8333, 0.5, 0.4372], ["Si", 0.0, 0.8333, 0.4372], ["Si", 0.0, 0.3333, 0.4372], ["C", 1.0, 0.5, 0.4235], ["C", 0.1667, 0.8333, 0.4235], ["C", 0.0, 0.0, 0.4235], ["C", 0.1667, 0.3333, 0.4235], ["C", 0.3333, 0.6667, 0.4235], ["C", 0.3333, 0.1667, 0.4235], ["C", 0.5, 0.5, 0.4235], ["C", 0.6667, 0.8333, 0.4235], ["C", 0.5, 1.0, 0.4235], ["C", 0.6667, 0.3333, 0.4235], ["C", 0.8333, 0.6667, 0.4235], ["C", 0.8333, 0.1667, 0.4235], ["Si", 1.0, 0.5, 0.3817], ["Si", 0.1667, 0.8333, 0.3817], ["Si", 0.0, 0.0, 0.3817], ["Si", 0.1667, 0.3333, 0.3817], ["Si", 0.3333, 0.6667, 0.3817], ["Si", 0.3333, 0.1667, 0.3817], ["Si", 0.5, 0.5, 0.3817], ["Si", 0.6667, 0.8333, 0.3817], ["Si", 0.5, 1.0, 0.3817], ["Si", 0.6667, 0.3333, 0.3817], ["Si", 0.8333, 0.6667, 0.3817], ["Si", 0.8333, 0.1667, 0.3817], ["C", 0.1667, 0.6667, 0.3679], ["C", 0.3333, 0.0, 0.3679], ["C", 0.1667, 0.1667, 0.3679], ["C", 0.3333, 0.5, 0.3679], ["C", 0.5, 0.8333, 0.3679], ["C", 0.5, 0.3333, 0.3679], ["C", 0.6667, 0.6667, 0.3679], ["C", 0.8333, 0.0, 0.3679], ["C", 0.6667, 0.1667, 0.3679], ["C", 0.8333, 0.5, 0.3679], ["C", 0.0, 0.8333, 0.3679], ["C", 0.0, 0.3333, 0.3679], ["H", 0.1667, 0.6667, 0.3443], ["H", 0.3333, 0.0, 0.3443], ["H", 0.1667, 0.1667, 0.3443], ["H", 0.3333, 0.5, 0.3443], ["H", 0.5, 0.8333, 0.3443], ["H", 0.5, 0.3333, 0.3443], ["H", 0.6667, 0.6667, 0.3443], ["H", 0.8333, 0.0, 0.3443], ["H", 0.6667, 0.1667, 0.3443], ["H", 0.8333, 0.5, 0.3443], ["H", 0.0, 0.8333, 0.3443], ["H", 0.0, 0.3333, 0.3443], ["Si", 0.9993, 0.5019, 0.9994], ["Si", 0.1641, 0.8352, 0.0002], ["Si", 0.9991, 0.9995, 0.0003], ["Si", 0.1617, 0.3341, 0.9988], ["Si", 0.333, 0.6674, 0.0013], ["Si", 0.3282, 0.1669, 0.9998], ["Si", 0.4971, 0.4989, 0.0003], ["Si", 0.6677, 0.8329, 0.0008], ["Si", 0.4986, 0.999, 0.0005], ["Si", 0.6614, 0.3329, 0.9993], ["Si", 0.8351, 0.6668, 0.0003], ["Si", 0.8311, 0.1672, 0.999], ["C", 0.1654, 0.6682, 0.0137], ["C", 0.3319, 0.0012, 0.0133], ["C", 0.1641, 0.1687, 0.0136], ["C", 0.33, 0.4986, 0.0137], ["C", 0.5005, 0.8335, 0.0143], ["C", 0.4956, 0.3319, 0.0139], ["C", 0.6667, 0.6654, 0.0136], ["C", 0.8328, 0.0017, 0.0135], ["C", 0.6653, 0.1673, 0.0134], ["C", 0.8315, 0.4988, 0.0133], ["C", 0.9982, 0.8333, 0.0146], ["C", 0.997, 0.3341, 0.0128], ["Si", 0.1662, 0.6669, 0.0554], ["Si", 0.3331, 0.0004, 0.0553], ["Si", 0.1664, 0.1674, 0.0553], ["Si", 0.3325, 0.4992, 0.0554], ["Si", 0.5002, 0.8335, 0.0557], ["Si", 0.499, 0.3328, 0.0554], ["Si", 0.6669, 0.6664, 0.0554], ["Si", 0.8334, 0.0006, 0.0553], ["Si", 0.6667, 0.167, 0.0551], ["Si", 0.833, 0.4996, 0.0552], ["Si", 0.9996, 0.8332, 0.0557], ["Si", 0.9994, 0.3334, 0.055], ["C", 0.1667, 0.5, 0.0692], ["C", 0.3333, 0.8333, 0.0692], ["C", 0.1667, 1.0, 0.0692], ["C", 0.3333, 0.3333, 0.0692], ["C", 0.5, 0.6667, 0.0692], ["C", 0.5, 0.1667, 0.0692], ["C", 0.6667, 0.5, 0.0692], ["C", 0.8333, 0.8333, 0.0692], ["C", 0.6667, 1.0, 0.0692], ["C", 0.8333, 0.3333, 0.0692], ["C", 0.0, 0.6667, 0.0692], ["C", 0.0, 0.1667, 0.0692], ["Si", 0.1667, 0.5, 0.1109], ["Si", 0.3333, 0.8333, 0.1109], ["Si", 0.1667, 1.0, 0.1109], ["Si", 0.3333, 0.3333, 0.1109], ["Si", 0.5, 0.6667, 0.1109], ["Si", 0.5, 0.1667, 0.1109], ["Si", 0.6667, 0.5, 0.1109], ["Si", 0.8333, 0.8333, 0.1109], ["Si", 0.6667, 1.0, 0.1109], ["Si", 0.8333, 0.3333, 0.1109], ["Si", 0.0, 0.6667, 0.1109], ["Si", 0.0, 0.1667, 0.1109], ["C", 0.1667, 0.6667, 0.1248], ["C", 0.3333, 0.0, 0.1248], ["C", 0.1667, 0.1667, 0.1248], ["C", 0.3333, 0.5, 0.1248], ["C", 0.5, 0.8333, 0.1248], ["C", 0.5, 0.3333, 0.1248], ["C", 0.6667, 0.6667, 0.1248], ["C", 0.8333, 0.0, 0.1248], ["C", 0.6667, 0.1667, 0.1248], ["C", 0.8333, 0.5, 0.1248], ["C", 0.0, 0.8333, 0.1248], ["C", 0.0, 0.3333, 0.1248], ["Si", 0.1667, 0.6667, 0.1664], ["Si", 0.3333, 0.0, 0.1664], ["Si", 0.1667, 0.1667, 0.1664], ["Si", 0.3333, 0.5, 0.1664], ["Si", 0.5, 0.8333, 0.1664], ["Si", 0.5, 0.3333, 0.1664], ["Si", 0.6667, 0.6667, 0.1664], ["Si", 0.8333, 0.0, 0.1664], ["Si", 0.6667, 0.1667, 0.1664], ["Si", 0.8333, 0.5, 0.1664], ["Si", 0.0, 0.8333, 0.1664], ["Si", 0.0, 0.3333, 0.1664], ["C", 1.0, 0.5, 0.1801], ["C", 0.1667, 0.8333, 0.1801], ["C", 0.0, 0.0, 0.1801], ["C", 0.1667, 0.3333, 0.1801], ["C", 0.3333, 0.6667, 0.1801], ["C", 0.3333, 0.1667, 0.1801], ["C", 0.5, 0.5, 0.1801], ["C", 0.6667, 0.8333, 0.1801], ["C", 0.5, 1.0, 0.1801], ["C", 0.6667, 0.3333, 0.1801], ["C", 0.8333, 0.6667, 0.1801], ["C", 0.8333, 0.1667, 0.1801], ["Si", 1.0, 0.5, 0.2218], ["Si", 0.1667, 0.8333, 0.2218], ["Si", 0.0, 0.0, 0.2218], ["Si", 0.1667, 0.3333, 0.2218], ["Si", 0.3333, 0.6667, 0.2218], ["Si", 0.3333, 0.1667, 0.2218], ["Si", 0.5, 0.5, 0.2218], ["Si", 0.6667, 0.8333, 0.2218], ["Si", 0.5, 1.0, 0.2218], ["Si", 0.6667, 0.3333, 0.2218], ["Si", 0.8333, 0.6667, 0.2218], ["Si", 0.8333, 0.1667, 0.2218], ["C", 0.1667, 0.6667, 0.2357], ["C", 0.3333, 0.0, 0.2357], ["C", 0.1667, 0.1667, 0.2357], ["C", 0.3333, 0.5, 0.2357], ["C", 0.5, 0.8333, 0.2357], ["C", 0.5, 0.3333, 0.2357], ["C", 0.6667, 0.6667, 0.2357], ["C", 0.8333, 0.0, 0.2357], ["C", 0.6667, 0.1667, 0.2357], ["C", 0.8333, 0.5, 0.2357], ["C", 0.0, 0.8333, 0.2357], ["C", 0.0, 0.3333, 0.2357], ["H", 0.1667, 0.6667, 0.2593], ["H", 0.3333, 0.0, 0.2593], ["H", 0.1667, 0.1667, 0.2593], ["H", 0.3333, 0.5, 0.2593], ["H", 0.5, 0.8333, 0.2593], ["H", 0.5, 0.3333, 0.2593], ["H", 0.6667, 0.6667, 0.2593], ["H", 0.8333, 0.0, 0.2593], ["H", 0.6667, 0.1667, 0.2593], ["H", 0.8333, 0.5, 0.2593], ["H", 0.0, 0.8333, 0.2593], ["H", 0.0, 0.3333, 0.2593], ["O", 0.8338, 0.664, 0.6387], ["O", 0.3752, 0.0499, 0.7401], ["O", 0.643, 0.5738, 0.909], ["O", 0.8633, 0.0077, 0.745], ["O", 0.5006, 0.1655, 0.6893], ["O", 0.1701, 0.5074, 0.6864], ["O", 0.8847, 0.5461, 0.9127], ["O", 0.8303, 0.1657, 0.9623], ["O", 0.7005, 0.05, 0.8693], ["Zn", 0.69, 0.4255, 0.9267], ["Ti", 0.7373, 0.2315, 0.8807], ["O", 0.1605, 0.3505, 0.6402], ["Zn", 0.476, 0.1358, 0.9424], ["O", 0.349, 0.5511, 0.9104], ["O", 0.1881, 0.1679, 0.7407], ["Ti", 0.4794, 0.5116, 0.8883], ["O", 0.3157, 0.1629, 0.9629], ["Ti", 0.0228, 0.0115, 0.8718], ["Zn", 0.1871, 0.6878, 0.6713], ["O", 0.5008, 0.9937, 0.9644], ["O", 0.3465, 0.6906, 0.6402], ["O", 0.0164, 0.3528, 0.7602], ["Ti", 0.1848, 0.5251, 0.7764], ["Zn", 0.9622, 0.6742, 0.7691], ["Ti", 0.7964, 0.7914, 0.8215], ["O", 0.5779, 0.3002, 0.8018], ["O", 0.844, 0.1784, 0.6405], ["O", 0.9937, 0.8231, 0.7408], ["O", 0.0027, 0.5097, 0.9628], ["Zn", 0.0261, 0.87, 0.6691], ["O", 0.1197, 0.6597, 0.7861], ["Ti", 0.6027, 0.3533, 0.8399], ["O", 0.0891, 0.7009, 0.858], ["Zn", 0.9828, 0.3317, 0.939], ["Zn", 0.1616, 0.0782, 0.8178], ["O", 0.7846, 0.3969, 0.8548], ["O", 0.1538, 0.3372, 0.9623], ["O", 0.7964, 0.5014, 0.7554], ["Zn", 0.9696, 0.5181, 0.8767], ["O", 0.5389, 0.8531, 0.9147], ["O", 0.6474, 0.0092, 0.6885], ["O", 0.7294, 0.898, 0.8059], ["Ti", 0.8592, 0.5283, 0.6676], ["O", 0.0061, 0.6822, 0.6844], ["O", 0.3854, 0.326, 0.9049], ["Zn", 0.6265, 0.4761, 0.7788], ["O", 0.6311, 0.2242, 0.9117], ["O", 0.5015, 0.5107, 0.6399], ["O", 0.1833, 0.6983, 0.9152], ["Zn", 0.5118, 0.3494, 0.6624], ["O", 0.0649, 0.1355, 0.8422], ["Ti", 0.3507, 0.7025, 0.9271], ["O", 0.0383, 0.8313, 0.9126], ["O", 0.4911, 0.3448, 0.7461], ["Zn", 0.3667, 0.1617, 0.8835], ["O", 0.0105, 0.9959, 0.9647], ["Zn", 0.6671, 0.9933, 0.9453], ["Zn", 0.8441, 0.3518, 0.7511], ["Ti", 0.3472, 0.2183, 0.7187], ["O", 0.2813, 0.5114, 0.8074], ["O", 0.6738, 0.1731, 0.7439], ["O", 0.8425, 0.6649, 0.9635], ["O", 0.6909, 0.5172, 0.6845], ["Zn", 0.1699, 0.978, 0.7545], ["O", 0.2116, 0.0269, 0.6904], ["Zn", 0.4469, 0.1543, 0.7768], ["O", 0.5326, 0.8852, 0.7443], ["O", 0.994, 0.502, 0.6391], ["O", 0.3648, 0.868, 0.6871], ["O", 0.2538, 0.0113, 0.7948], ["Ti", 0.5343, 0.0331, 0.7234], ["O", 0.3567, 0.1681, 0.639], ["Ti", 0.1361, 0.0018, 0.9358], ["O", 0.4811, 0.4246, 0.8523], ["Zn", 0.8671, 0.0323, 0.6679], ["O", 0.0839, 0.0962, 0.9091], ["O", 0.6423, 0.3253, 0.9638], ["O", 0.3372, 0.6709, 0.9653], ["Zn", 0.1246, 0.7808, 0.8182], ["O", 0.674, 0.8322, 0.9646], ["Ti", 0.8416, 0.8431, 0.7292], ["O", 0.6617, 0.8432, 0.6397], ["Ti", 0.5468, 0.8674, 0.8737], ["O", 0.505, 0.6923, 0.6872], ["Ti", 0.004, 0.672, 0.9387], ["O", 0.3717, 0.3519, 0.6917], ["O", 0.5037, 0.0025, 0.6391], ["Ti", 0.2064, 0.8441, 0.8847], ["O", 0.9229, 0.3253, 0.8974], ["Zn", 0.6692, 0.6708, 0.9458], ["O", 0.677, 0.3447, 0.6393], ["O", 0.668, 0.6845, 0.74], ["Ti", 0.5118, 0.8479, 0.6673], ["Ti", 0.0209, 0.3531, 0.67], ["O", 0.8425, 0.8539, 0.6887], ["O", 0.1862, 0.8565, 0.6403], ["Zn", 0.6866, 0.192, 0.6661], ["Zn", 0.485, 0.6883, 0.7308], ["O", 0.3093, 0.0156, 0.9148], ["Zn", 0.6768, 0.6835, 0.6649], ["O", 0.1858, 0.9889, 0.8622], ["O", 0.9936, 0.9942, 0.6404], ["O", 0.5235, 0.6924, 0.8613], ["Zn", 0.4589, 0.5689, 0.824], ["O", 0.9581, 0.8042, 0.8045], ["O", 0.4971, 0.5016, 0.9644], ["O", 0.5222, 0.1865, 0.8582], ["O", 0.3778, 0.8648, 0.8696], ["O", 0.1502, 0.8367, 0.9643], ["Zn", 0.6949, 0.9528, 0.7697], ["Zn", 0.0271, 0.2072, 0.7358], ["Zn", 0.6569, 0.4986, 0.7248], ["O", 0.6523, 0.6002, 0.8115], ["O", 0.8561, 0.3691, 0.6859], ["O", 0.3043, 0.5772, 0.7473], ["Zn", 0.3377, 0.4947, 0.6697], ["Ti", 0.341, 0.0215, 0.6673], ["O", 0.9904, 0.2033, 0.6931], ["Zn", 0.3226, 0.3529, 0.9427], ["O", 0.8547, 0.8518, 0.8602]]}, "structure_after_r2scan": {"lattice_angstrom": [[9.228, 5.328, 0.0], [-9.228, 5.328, 0.0], [0.0, 0.0, 45.404]], "sites_fractional": [["Si", 0.0004, 0.5014, 0.6029], ["Si", 0.1709, 0.8383, 0.6038], ["Si", 0.0016, 0.0015, 0.6044], ["Si", 0.1679, 0.3375, 0.6039], ["Si", 0.3364, 0.6716, 0.6041], ["Si", 0.3382, 0.1688, 0.6031], ["Si", 0.5019, 0.5051, 0.6033], ["Si", 0.6687, 0.838, 0.6032], ["Si", 0.5022, 0.0018, 0.6027], ["Si", 0.6705, 0.3368, 0.6032], ["Si", 0.8362, 0.6685, 0.6028], ["Si", 0.8367, 0.1708, 0.6036], ["C", 0.1684, 0.6694, 0.5905], ["C", 0.336, 0.0021, 0.5891], ["C", 0.1695, 0.1696, 0.5909], ["C", 0.3349, 0.5037, 0.5901], ["C", 0.502, 0.8357, 0.5893], ["C", 0.5033, 0.3377, 0.5899], ["C", 0.6695, 0.6709, 0.5899], ["C", 0.836, 0.0036, 0.5901], ["C", 0.6691, 0.1692, 0.5899], ["C", 0.8353, 0.502, 0.589], ["C", 0.0032, 0.836, 0.59], ["C", 0.0017, 0.3358, 0.5894], ["Si", 0.1669, 0.6672, 0.5485], ["Si", 0.3335, 0.0, 0.5479], ["Si", 0.167, 0.1671, 0.5487], ["Si", 0.3334, 0.5006, 0.5484], ["Si", 0.5002, 0.8335, 0.548], ["Si", 0.5005, 0.3341, 0.5482], ["Si", 0.667, 0.6675, 0.5482], ["Si", 0.8338, 0.0006, 0.5484], ["Si", 0.6671, 0.167, 0.5482], ["Si", 0.8335, 0.5001, 0.5479], ["Si", 0.0008, 0.8339, 0.5483], ["Si", 0.0001, 0.3335, 0.5481], ["C", 0.1667, 0.5, 0.5344], ["C", 0.3333, 0.8333, 0.5344], ["C", 0.1667, 1.0, 0.5344], ["C", 0.3333, 0.3333, 0.5344], ["C", 0.5, 0.6667, 0.5344], ["C", 0.5, 0.1667, 0.5344], ["C", 0.6667, 0.5, 0.5344], ["C", 0.8333, 0.8333, 0.5344], ["C", 0.6667, 1.0, 0.5344], ["C", 0.8333, 0.3333, 0.5344], ["C", 0.0, 0.6667, 0.5344], ["C", 0.0, 0.1667, 0.5344], ["Si", 0.1667, 0.5, 0.4927], ["Si", 0.3333, 0.8333, 0.4927], ["Si", 0.1667, 1.0, 0.4927], ["Si", 0.3333, 0.3333, 0.4927], ["Si", 0.5, 0.6667, 0.4927], ["Si", 0.5, 0.1667, 0.4927], ["Si", 0.6667, 0.5, 0.4927], ["Si", 0.8333, 0.8333, 0.4927], ["Si", 0.6667, 1.0, 0.4927], ["Si", 0.8333, 0.3333, 0.4927], ["Si", 0.0, 0.6667, 0.4927], ["Si", 0.0, 0.1667, 0.4927], ["C", 0.1667, 0.6667, 0.4788], ["C", 0.3333, 0.0, 0.4788], ["C", 0.1667, 0.1667, 0.4788], ["C", 0.3333, 0.5, 0.4788], ["C", 0.5, 0.8333, 0.4788], ["C", 0.5, 0.3333, 0.4788], ["C", 0.6667, 0.6667, 0.4788], ["C", 0.8333, 0.0, 0.4788], ["C", 0.6667, 0.1667, 0.4788], ["C", 0.8333, 0.5, 0.4788], ["C", 0.0, 0.8333, 0.4788], ["C", 0.0, 0.3333, 0.4788], ["Si", 0.1667, 0.6667, 0.4372], ["Si", 0.3333, 0.0, 0.4372], ["Si", 0.1667, 0.1667, 0.4372], ["Si", 0.3333, 0.5, 0.4372], ["Si", 0.5, 0.8333, 0.4372], ["Si", 0.5, 0.3333, 0.4372], ["Si", 0.6667, 0.6667, 0.4372], ["Si", 0.8333, 0.0, 0.4372], ["Si", 0.6667, 0.1667, 0.4372], ["Si", 0.8333, 0.5, 0.4372], ["Si", 0.0, 0.8333, 0.4372], ["Si", 0.0, 0.3333, 0.4372], ["C", 1.0, 0.5, 0.4235], ["C", 0.1667, 0.8333, 0.4235], ["C", 0.0, 0.0, 0.4235], ["C", 0.1667, 0.3333, 0.4235], ["C", 0.3333, 0.6667, 0.4235], ["C", 0.3333, 0.1667, 0.4235], ["C", 0.5, 0.5, 0.4235], ["C", 0.6667, 0.8333, 0.4235], ["C", 0.5, 1.0, 0.4235], ["C", 0.6667, 0.3333, 0.4235], ["C", 0.8333, 0.6667, 0.4235], ["C", 0.8333, 0.1667, 0.4235], ["Si", 1.0, 0.5, 0.3817], ["Si", 0.1667, 0.8333, 0.3817], ["Si", 0.0, 0.0, 0.3817], ["Si", 0.1667, 0.3333, 0.3817], ["Si", 0.3333, 0.6667, 0.3817], ["Si", 0.3333, 0.1667, 0.3817], ["Si", 0.5, 0.5, 0.3817], ["Si", 0.6667, 0.8333, 0.3817], ["Si", 0.5, 1.0, 0.3817], ["Si", 0.6667, 0.3333, 0.3817], ["Si", 0.8333, 0.6667, 0.3817], ["Si", 0.8333, 0.1667, 0.3817], ["C", 0.1667, 0.6667, 0.3679], ["C", 0.3333, 0.0, 0.3679], ["C", 0.1667, 0.1667, 0.3679], ["C", 0.3333, 0.5, 0.3679], ["C", 0.5, 0.8333, 0.3679], ["C", 0.5, 0.3333, 0.3679], ["C", 0.6667, 0.6667, 0.3679], ["C", 0.8333, 0.0, 0.3679], ["C", 0.6667, 0.1667, 0.3679], ["C", 0.8333, 0.5, 0.3679], ["C", 0.0, 0.8333, 0.3679], ["C", 0.0, 0.3333, 0.3679], ["H", 0.1667, 0.6667, 0.3443], ["H", 0.3333, 0.0, 0.3443], ["H", 0.1667, 0.1667, 0.3443], ["H", 0.3333, 0.5, 0.3443], ["H", 0.5, 0.8333, 0.3443], ["H", 0.5, 0.3333, 0.3443], ["H", 0.6667, 0.6667, 0.3443], ["H", 0.8333, 0.0, 0.3443], ["H", 0.6667, 0.1667, 0.3443], ["H", 0.8333, 0.5, 0.3443], ["H", 0.0, 0.8333, 0.3443], ["H", 0.0, 0.3333, 0.3443], ["Si", 0.9973, 0.4966, 0.0003], ["Si", 0.1617, 0.8305, 0.0004], ["Si", 0.9977, 0.9961, 0.0006], ["Si", 0.1615, 0.3305, 0.999], ["Si", 0.3327, 0.6647, 0.0002], ["Si", 0.3267, 0.1628, 0.9998], ["Si", 0.4956, 0.4951, 0.0002], ["Si", 0.6677, 0.8286, 0.0016], ["Si", 0.4982, 0.9948, 0.0004], ["Si", 0.6596, 0.3284, 0.9995], ["Si", 0.8325, 0.6626, 0.0007], ["Si", 0.8292, 0.1624, 0.9995], ["C", 0.1651, 0.6646, 0.0135], ["C", 0.3309, 0.9974, 0.0131], ["C", 0.1633, 0.1654, 0.0137], ["C", 0.3293, 0.4965, 0.0134], ["C", 0.4996, 0.8298, 0.0141], ["C", 0.4942, 0.3286, 0.0138], ["C", 0.6646, 0.6608, 0.014], ["C", 0.8322, 0.9983, 0.0141], ["C", 0.6638, 0.1637, 0.0136], ["C", 0.8298, 0.495, 0.0136], ["C", 0.9965, 0.8299, 0.0148], ["C", 0.9963, 0.3298, 0.0132], ["Si", 0.1664, 0.6664, 0.0553], ["Si", 0.333, 0.9998, 0.0552], ["Si", 0.1664, 0.1669, 0.0553], ["Si", 0.3323, 0.4991, 0.0552], ["Si", 0.4999, 0.8327, 0.0556], ["Si", 0.4986, 0.3322, 0.0553], ["Si", 0.6664, 0.6654, 0.0556], ["Si", 0.8334, 0.0001, 0.0555], ["Si", 0.6664, 0.1663, 0.0552], ["Si", 0.8325, 0.4988, 0.0553], ["Si", 0.9992, 0.8326, 0.0558], ["Si", 0.9992, 0.3325, 0.0552], ["C", 0.1667, 0.5, 0.0692], ["C", 0.3333, 0.8333, 0.0692], ["C", 0.1667, 1.0, 0.0692], ["C", 0.3333, 0.3333, 0.0692], ["C", 0.5, 0.6667, 0.0692], ["C", 0.5, 0.1667, 0.0692], ["C", 0.6667, 0.5, 0.0692], ["C", 0.8333, 0.8333, 0.0692], ["C", 0.6667, 1.0, 0.0692], ["C", 0.8333, 0.3333, 0.0692], ["C", 0.0, 0.6667, 0.0692], ["C", 0.0, 0.1667, 0.0692], ["Si", 0.1667, 0.5, 0.1109], ["Si", 0.3333, 0.8333, 0.1109], ["Si", 0.1667, 1.0, 0.1109], ["Si", 0.3333, 0.3333, 0.1109], ["Si", 0.5, 0.6667, 0.1109], ["Si", 0.5, 0.1667, 0.1109], ["Si", 0.6667, 0.5, 0.1109], ["Si", 0.8333, 0.8333, 0.1109], ["Si", 0.6667, 1.0, 0.1109], ["Si", 0.8333, 0.3333, 0.1109], ["Si", 0.0, 0.6667, 0.1109], ["Si", 0.0, 0.1667, 0.1109], ["C", 0.1667, 0.6667, 0.1248], ["C", 0.3333, 0.0, 0.1248], ["C", 0.1667, 0.1667, 0.1248], ["C", 0.3333, 0.5, 0.1248], ["C", 0.5, 0.8333, 0.1248], ["C", 0.5, 0.3333, 0.1248], ["C", 0.6667, 0.6667, 0.1248], ["C", 0.8333, 0.0, 0.1248], ["C", 0.6667, 0.1667, 0.1248], ["C", 0.8333, 0.5, 0.1248], ["C", 0.0, 0.8333, 0.1248], ["C", 0.0, 0.3333, 0.1248], ["Si", 0.1667, 0.6667, 0.1664], ["Si", 0.3333, 0.0, 0.1664], ["Si", 0.1667, 0.1667, 0.1664], ["Si", 0.3333, 0.5, 0.1664], ["Si", 0.5, 0.8333, 0.1664], ["Si", 0.5, 0.3333, 0.1664], ["Si", 0.6667, 0.6667, 0.1664], ["Si", 0.8333, 0.0, 0.1664], ["Si", 0.6667, 0.1667, 0.1664], ["Si", 0.8333, 0.5, 0.1664], ["Si", 0.0, 0.8333, 0.1664], ["Si", 0.0, 0.3333, 0.1664], ["C", 1.0, 0.5, 0.1801], ["C", 0.1667, 0.8333, 0.1801], ["C", 0.0, 0.0, 0.1801], ["C", 0.1667, 0.3333, 0.1801], ["C", 0.3333, 0.6667, 0.1801], ["C", 0.3333, 0.1667, 0.1801], ["C", 0.5, 0.5, 0.1801], ["C", 0.6667, 0.8333, 0.1801], ["C", 0.5, 1.0, 0.1801], ["C", 0.6667, 0.3333, 0.1801], ["C", 0.8333, 0.6667, 0.1801], ["C", 0.8333, 0.1667, 0.1801], ["Si", 1.0, 0.5, 0.2218], ["Si", 0.1667, 0.8333, 0.2218], ["Si", 0.0, 0.0, 0.2218], ["Si", 0.1667, 0.3333, 0.2218], ["Si", 0.3333, 0.6667, 0.2218], ["Si", 0.3333, 0.1667, 0.2218], ["Si", 0.5, 0.5, 0.2218], ["Si", 0.6667, 0.8333, 0.2218], ["Si", 0.5, 1.0, 0.2218], ["Si", 0.6667, 0.3333, 0.2218], ["Si", 0.8333, 0.6667, 0.2218], ["Si", 0.8333, 0.1667, 0.2218], ["C", 0.1667, 0.6667, 0.2357], ["C", 0.3333, 0.0, 0.2357], ["C", 0.1667, 0.1667, 0.2357], ["C", 0.3333, 0.5, 0.2357], ["C", 0.5, 0.8333, 0.2357], ["C", 0.5, 0.3333, 0.2357], ["C", 0.6667, 0.6667, 0.2357], ["C", 0.8333, 0.0, 0.2357], ["C", 0.6667, 0.1667, 0.2357], ["C", 0.8333, 0.5, 0.2357], ["C", 0.0, 0.8333, 0.2357], ["C", 0.0, 0.3333, 0.2357], ["H", 0.1667, 0.6667, 0.2593], ["H", 0.3333, 0.0, 0.2593], ["H", 0.1667, 0.1667, 0.2593], ["H", 0.3333, 0.5, 0.2593], ["H", 0.5, 0.8333, 0.2593], ["H", 0.5, 0.3333, 0.2593], ["H", 0.6667, 0.6667, 0.2593], ["H", 0.8333, 0.0, 0.2593], ["H", 0.6667, 0.1667, 0.2593], ["H", 0.8333, 0.5, 0.2593], ["H", 0.0, 0.8333, 0.2593], ["H", 0.0, 0.3333, 0.2593], ["O", 0.8357, 0.6608, 0.6387], ["O", 0.3758, 0.0529, 0.742], ["O", 0.635, 0.562, 0.9088], ["O", 0.8705, 0.0103, 0.7407], ["O", 0.5014, 0.1593, 0.6894], ["O", 0.1695, 0.5031, 0.6864], ["O", 0.8722, 0.5272, 0.9143], ["O", 0.8264, 0.1568, 0.963], ["O", 0.6878, 0.0268, 0.8695], ["Zn", 0.6763, 0.4111, 0.9268], ["Ti", 0.7314, 0.2082, 0.8824], ["O", 0.1625, 0.3509, 0.6397], ["Zn", 0.471, 0.1258, 0.9432], ["O", 0.342, 0.5325, 0.9102], ["O", 0.193, 0.1773, 0.7377], ["Ti", 0.4744, 0.4941, 0.8871], ["O", 0.312, 0.155, 0.9627], ["Ti", 0.0401, 0.0155, 0.8687], ["Zn", 0.1876, 0.6842, 0.6707], ["O", 0.5016, 0.9869, 0.9643], ["O", 0.3455, 0.6857, 0.6404], ["O", 0.0207, 0.3548, 0.7541], ["Ti", 0.1811, 0.4951, 0.7752], ["Zn", 0.9912, 0.6735, 0.7642], ["Ti", 0.8101, 0.7952, 0.817], ["O", 0.6087, 0.3106, 0.801], ["O", 0.8431, 0.179, 0.6402], ["O", 0.0164, 0.8394, 0.7424], ["O", 0.9974, 0.4979, 0.9639], ["Zn", 0.0298, 0.8703, 0.668], ["O", 0.1166, 0.6245, 0.7875], ["Ti", 0.5995, 0.3209, 0.8402], ["O", 0.0822, 0.6682, 0.8619], ["Zn", 0.9822, 0.3197, 0.9409], ["Zn", 0.2119, 0.2321, 0.8134], ["O", 0.7789, 0.369, 0.8569], ["O", 0.1544, 0.3311, 0.9624], ["O", 0.8153, 0.5076, 0.7505], ["Zn", 0.9639, 0.4887, 0.881], ["O", 0.5571, 0.8234, 0.9163], ["O", 0.6489, 0.0048, 0.6877], ["O", 0.7763, 0.9228, 0.7998], ["Ti", 0.8594, 0.5272, 0.6678], ["O", 0.0072, 0.679, 0.6847], ["O", 0.3845, 0.3092, 0.9038], ["Zn", 0.6745, 0.4923, 0.7795], ["O", 0.619, 0.2101, 0.9112], ["O", 0.5036, 0.5112, 0.6397], ["O", 0.1653, 0.6694, 0.9182], ["Zn", 0.5136, 0.3487, 0.661], ["O", 0.1008, 0.1735, 0.848], ["Ti", 0.3468, 0.6902, 0.9249], ["O", 0.034, 0.812, 0.9138], ["O", 0.4987, 0.3477, 0.7444], ["Zn", 0.3606, 0.1385, 0.8833], ["O", 0.0085, 0.9922, 0.9649], ["Zn", 0.6661, 0.9801, 0.9462], ["Zn", 0.8541, 0.3567, 0.7355], ["Ti", 0.3506, 0.2162, 0.7169], ["O", 0.2646, 0.4321, 0.8054], ["O", 0.6811, 0.1719, 0.7412], ["O", 0.8373, 0.6571, 0.9639], ["O", 0.6915, 0.5148, 0.6842], ["Zn", 0.1694, 0.0049, 0.7605], ["O", 0.2145, 0.0246, 0.6899], ["Zn", 0.4534, 0.1916, 0.775], ["O", 0.5316, 0.8844, 0.7446], ["O", 0.9909, 0.496, 0.6393], ["O", 0.3634, 0.8632, 0.6871], ["O", 0.2675, 0.1118, 0.7949], ["Ti", 0.5287, 0.0328, 0.7242], ["O", 0.3584, 0.1655, 0.6389], ["Ti", 0.131, 0.9876, 0.9369], ["O", 0.493, 0.411, 0.8511], ["Zn", 0.859, 0.0228, 0.6665], ["O", 0.0818, 0.0749, 0.9082], ["O", 0.6382, 0.3156, 0.9639], ["O", 0.3403, 0.67, 0.964], ["Zn", 0.0672, 0.6934, 0.8221], ["O", 0.6811, 0.827, 0.9658], ["Ti", 0.8572, 0.8458, 0.7282], ["O", 0.6635, 0.842, 0.6398], ["Ti", 0.5451, 0.8412, 0.8763], ["O", 0.5057, 0.6887, 0.6875], ["Ti", 0.9935, 0.6525, 0.9404], ["O", 0.3739, 0.3485, 0.6901], ["O", 0.5025, 0.9983, 0.639], ["Ti", 0.1909, 0.8235, 0.8883], ["O", 0.9149, 0.2993, 0.8999], ["Zn", 0.6639, 0.665, 0.9451], ["O", 0.6784, 0.3417, 0.6397], ["O", 0.682, 0.6938, 0.7396], ["Ti", 0.5122, 0.845, 0.6675], ["Ti", 0.0233, 0.3512, 0.6684], ["O", 0.8476, 0.8475, 0.6879], ["O", 0.1851, 0.8527, 0.6403], ["Zn", 0.6865, 0.1877, 0.6659], ["Zn", 0.4939, 0.693, 0.731], ["O", 0.3034, 0.998, 0.9161], ["Zn", 0.6777, 0.6811, 0.6641], ["O", 0.183, 0.9632, 0.8634], ["O", 0.9935, 0.9931, 0.6401], ["O", 0.5092, 0.6673, 0.8598], ["Zn", 0.4561, 0.5452, 0.822], ["O", 0.9532, 0.7619, 0.8026], ["O", 0.495, 0.495, 0.9641], ["O", 0.5082, 0.1507, 0.8569], ["O", 0.3681, 0.821, 0.8814], ["O", 0.1435, 0.8274, 0.9646], ["Zn", 0.7062, 0.9645, 0.7659], ["Zn", 0.0313, 0.207, 0.7316], ["Zn", 0.6577, 0.5062, 0.7245], ["O", 0.6489, 0.6151, 0.8068], ["O", 0.8577, 0.368, 0.6884], ["O", 0.3211, 0.5757, 0.7506], ["Zn", 0.3394, 0.4939, 0.6687], ["Ti", 0.3424, 0.0178, 0.6666], ["O", 0.9895, 0.1975, 0.69], ["Zn", 0.322, 0.3465, 0.9418], ["O", 0.8674, 0.8639, 0.8553]]}, "definitions": "The barrier for holes is the channel's valence edge less the insulator's, and that for electrons is the insulator's conduction edge less the channel's. By our own rule, the glass's valence edge passes over one filled level for every 20 anions, which in oxides usually puts it 0.2 to 0.7 eV under the highest, and with nitrogen can put it further. Its conduction edge passes over up to as many empty levels that are spread over fewer than ten atoms.", "run_times": ["r²SCAN and HSE06 on the channel's crystal (8 atoms): 8 s on 16 vCPUs (Intel Xeon).", "melt, quench and vibrations of the glass with PET-MAD, 6 runs (120 atoms): 2,623 to 2,769 s each on 4 vCPUs (AMD EPYC).", "r²SCAN relaxation of the glass in the DFT code, 6 runs (120 atoms): 228 to 1,535 s each on 16 vCPUs (AMD EPYC, Intel Xeon).", "levels of the glass in the DFT code, once with HSE06 and twice with dielectric-dependent PBE0, 6 runs (120 atoms): 412 to 1,030 s each on 16 vCPUs (AMD EPYC, Intel Xeon).", "melt and quench of the insulator on the channel with PET-MAD, 10 runs (288 atoms): 1,038 to 1,662 s each on 16 vCPUs (AMD EPYC).", "r²SCAN relaxation of the stack in the DFT code, 10 runs (384 atoms): 211 to 889 s each on 16 vCPUs (AMD EPYC, Intel Xeon)."]}